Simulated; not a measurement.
{"formula": "Ti6RuSn2", "space_group": "P-62m", "property": "Bader charges", "method": {"name": "r²SCAN, with Bader's analysis of the density", "program": "our DFT code", "known_error": "In our tests on over 100 crystals, our DFT code's and VASP's mean charges of an element differed by 0.01 e in the median, and by about 0.3 e at most, in perchlorates, where our DFT code's match a calculation with all the electrons."}, "notes": ["Sites are numbered by element in the order of the structure's list, and are given only where an element's atoms differ by 0.05 e or more.", "A Bader charge is not an oxidation state: in a salt it's usually smaller, and in an alloy it also counts how the atoms share the space.", "Our own script averages the atoms' charges, and gives any maximum of the density on a bond between two like atoms of a non-metal or metalloid to those atoms.", "Electrons between the atoms, as in an electride, count as an atom's unless the density has a maximum there.", "The values leave out spin–orbit coupling."], "caution": "The crystal's structure or ground state is in some doubt; see the notes after the results.", "values": {"mean_charges_e": {"Ti": 1.0, "Ru": -2.59, "Sn": -1.7}, "charges_of_unlike_sites_e": {"Ti1": 0.96, "Ti2": 1.04}, "mean_basin_volumes_Å3": {"Ti": 13.0, "Ru": 25.9, "Sn": 28.5}}, "structure": {"cell": {"a": 7.652, "c": 3.172}, "sites": [["Ti", "3f", 0.3825, 0, 0], ["Ti", "3g", 0.7457, 0, 0.5], ["Ru", "1a", 0, 0, 0], ["Sn", "2d", "1/3", "2/3", 0.5]], "relaxed_in": "r²SCAN", "starting_structure": "a calculated one from the Alexandria database"}, "ground_state": {"method": "r²SCAN", "program": "our DFT code", "energy_above_hull_meV_per_atom": 104, "magnetic_order": "antiferromagnetic"}, "notes_on_the_results": {"notes": ["The remaining notes are on the crystal's structure and ground state.", "Only some starts reach its moments, and DFT often gives such a metal moments that the real one lacks, so this one's may not be real."]}, "run_times": {"this_property": ["Our DFT code, r²SCAN single point with Bader charges (18 atoms, 512 k-points, spin-polarised): 5.7 min on 16 vCPUs (Intel Xeon)."]}}